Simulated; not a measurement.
{"formula": "NiPdPtCu", "space_group": "P4mm", "property": "magnetocrystalline anisotropy and orbital moments", "method": {"name": "r²SCAN with spin–orbit coupling, in the projected form, by second variation, summed by tetrahedra", "program": "dft", "known_error": "On 20 ferromagnetic metals in our tests, given their measured structures and orders, it had the measured easy direction for 16 and the anisotropy constant within a factor of two for 10, but another order can reverse its sign. r²SCAN has no unique form for spins that can tilt. On 60 random magnets with small cells, in the DFT code but with smearing, older PAW data and coarser k-meshes, the spin–orbit part in its multicollinear form, which we trust less, differed from the projected form's by a median of 21%, and had the other sign for 6. In the projected form, second variation came within 10% of self-consistent runs for 56 of the 58 of those that had both."}, "notes": ["With so heavy an element, second variation can be a third off a self-consistent result.", "The anisotropy is for 0 K, and includes the dipolar energy. We haven't tested the orbital moments against measurements.", "The remaining notes are on the crystal's structure and ground state.", "r²SCAN can give a metal moments that are too large, or that the real one lacks, and can choose the wrong order."], "values": {"anisotropy_constant_MJ_per_m3": -2.82, "anisotropy_energy_meV_per_magnetic_atom": -0.93, "easy_plane_at_right_angles_to": "c", "direction_is_clear_of_the_k_point_error": true, "field_that_turns_it_out_of_the_plane_T": 21, "spin_magnetisation_T": 0.34, "orbital_moments_μB": {"spins along c": {"Ni": 0.055, "Pd": 0.024, "Pt": 0.071, "Cu": -0.002}, "spins along a": {"Ni": 0.042, "Pd": 0.026, "Pt": 0.099, "Cu": -0.005}}}, "structure": {"cell": {"a": 2.746, "c": 7.009}, "sites": [["Ni", "1a", 0, 0, 0], ["Pd", "1b", 0.5, 0.5, 0.2461], ["Pt", "1b", 0.5, 0.5, 0.756], ["Cu", "1a", 0, 0, 0.5001]], "relaxed_in": "r²SCAN", "starting_structure": "a calculated one from the Alexandria database"}, "ground_state": {"method": "r²SCAN", "program": "dft", "energy_above_hull_meV_per_atom": 30, "magnetic_order": "ferromagnetic"}, "notes_on_the_results": {"notes": ["Spin–orbit coupling is added to the collinear state by second variation. In r²SCAN the spin moments within atomic spheres are Ni 1.08, Pd 0.25, Pt 0.28, Cu 0.04 μB.", "The spins lie in the plane at right angles to c. Along c they cost 0.93 meV per magnetic atom more, so K = −2.82 MJ/m³, to within about 0.21 from the k-points and how they are summed.", "In meV per magnetic atom, the energy along a less that along c is made of −0.78 from spin–orbit coupling in second variation with smearing, −0.14 from removing the smearing and −0.01 from the dipolar fields between the atoms (without a sample's shape). Half the change in each element's spin–orbit energy is Ni +0.13, Pd −0.34, Pt −0.33, Cu +0.08. That splits what two elements cause together equally between them, and would add up to the first part if second order were exact. Here the shares add up to −0.46, which is far from it, so they are at best a rough guide to which element causes the anisotropy.", "Orbital moments are means over a site's atoms, projected on orthogonalised (Löwdin) atomic orbitals, in second variation, and positive where parallel to the atom's spin.", "As a magnet it has no easy axis, and so no magnetic hardness.", "The dipolar part is summed over the spin density of the run without spin–orbit coupling. It leaves out each atom's field on itself, taking an atom to be all the points that lie nearest to it.", "In its projected form, r²SCAN sees the spin density only along the direction that is being tested, so a tilt of the spins away from that direction has no exchange field.", "By the DFT code's own check, the state without spin–orbit coupling may be unstable. No lower one was sought, and it could have another anisotropy.", "The finest k-mesh has 27,000 points. The directions' energies are summed on it by tetrahedra, which have no smearing but converge more slowly with the k-mesh. The density, the spin and orbital moments and the elements' shares have a Gaussian smearing of 0.1 eV. The PAW data and the cutoff, of 627 eV, are the defaults of the DFT code."]}, "run_times": {"this_property": ["r²SCAN single point (4 atoms, 1,000 k-points, spin-polarised): 40 s on 4 vCPUs (Intel Xeon).", "NumPy and SciPy, dipolar sum over the spin density: 2 s on 4 vCPUs (Intel Xeon).", "r²SCAN single point with force-theorem magnetic anisotropy, continued from the converged state, 2 runs (4 atoms, 1,000 k-points, spin-polarised): 5.3 min (8,000-point k-mesh for the non-self-consistent bands) and 13 min (27,000-point k-mesh for the non-self-consistent bands) on 4 vCPUs (Intel Xeon).", "Together these used 77 vCPU-minutes."]}}